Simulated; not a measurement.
{"formula": "Mn2FeGaO6", "space_group": "P1", "property": "Bader charges", "method": {"name": "r²SCAN+U (U = 1.7 eV on Mn and 2.5 eV on Fe), with Bader's analysis of the density", "program": "our DFT code", "known_error": "In our tests on over 100 crystals, our DFT code's and VASP's mean charges of an element differed by 0.01 e in the median, and by about 0.3 e at most, in perchlorates, where our DFT code's match a calculation with all the electrons."}, "notes": ["A Bader charge is not an oxidation state: in a salt it's usually smaller, and in an alloy it also counts how the atoms share the space.", "Our own script averages the atoms' charges, and gives any maximum of the density on a bond between two like atoms of a non-metal or metalloid to those atoms.", "The remaining notes are on the crystal's structure and ground state.", "In our tests on oxides, the gap in r²SCAN with a U missed measured ones by 0.5 eV on average, and was about as often too wide as too narrow.", "r²SCAN+U can choose the wrong magnetic order, or give one to a crystal that really has none."], "structure": {"cell": {"a": 5.02, "b": 5.072, "c": 5.347, "alpha": 64.99, "beta": 62.2, "gamma": 60.46}, "sites": [["Mn", "1a", 0, 0, 0], ["Mn", "1a", 0.4987, 0.4999, 0.4978], ["Fe", "1a", 0.7085, 0.7131, 0.8799], ["Ga", "1a", 0.1969, 0.2099, 0.3847], ["O", "1a", 0.1105, 0.4174, 0.685], ["O", "1a", 0.2822, 0.9218, 0.191], ["O", "1a", 0.3997, 0.7957, 0.7041], ["O", "1a", 0.592, 0.2897, 0.208], ["O", "1a", 0.807, 0.0916, 0.7152], ["O", "1a", 0.8877, 0.5823, 0.2224]], "relaxed_in": "r²SCAN+U (U = 1.7 eV on Mn and 2.5 eV on Fe)", "starting_structure": "a calculated one from the Alexandria database"}, "values": {"mean_charges_e": {"Mn": 1.84, "Fe": 1.9, "Ga": 1.99, "O": -1.26}, "mean_basin_volumes_Å3": {"Mn": 7.9, "Fe": 7.9, "Ga": 7.3, "O": 11.8}}, "ground_state": {"method": "r²SCAN+U", "program": "our DFT code", "energy_above_hull_meV_per_atom": 43, "magnetic_order": "ferrimagnetic"}, "run_times": {"this_property": ["Our DFT code, r²SCAN+U single point with Bader charges (10 atoms, 448 k-points, spin-polarised): 73 s on 16 vCPUs (AMD EPYC)."]}}